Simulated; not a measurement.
{"formula": "SrZn(SeO4)2", "space_group": "R-3", "property": "Bader charges", "method": {"name": "r²SCAN, with Bader's analysis of the density", "program": "our DFT code", "known_error": "In our tests on over 100 crystals, our DFT code's and VASP's mean charges of an element differed by 0.01 e in the median, and by about 0.3 e at most, in perchlorates, where our DFT code's match a calculation with all the electrons."}, "notes": ["A Bader charge is not an oxidation state: in a salt it's usually smaller, and in an alloy it also counts how the atoms share the space.", "Our own script averages the atoms' charges, and gives any maximum of the density on a bond between two like atoms of a non-metal or metalloid to those atoms.", "The remaining notes are on the crystal's structure and ground state.", "The gap in r²SCAN is typically 20 to 30% too narrow, by our tests."], "structure": {"cell": {"a": 4.951, "c": 21.732}, "sites": [["Sr", "3a", 0, 0, 0], ["Zn", "3b", 0, 0, 0.5], ["Se", "6c", 0, 0, 0.2451], ["O", "6c", 0, 0, 0.321], ["O", "18f", 0.0002, 0.3202, 0.2242]], "relaxed_in": "r²SCAN", "starting_structure": "a calculated one from the Alexandria database"}, "values": {"mean_charges_e": {"Sr": 1.72, "Zn": 1.47, "Se": 2.94, "O": -1.13}, "mean_basin_volumes_Å3": {"Sr": 17.7, "Zn": 8.7, "Se": 8.0, "O": 13.9}}, "ground_state": {"method": "r²SCAN", "program": "our DFT code", "energy_above_hull_meV_per_atom": 51, "magnetic_order": "none"}, "run_times": {"this_property": ["Our DFT code, r²SCAN single point with Bader charges (12 atoms, 256 k-points): 17 s on 4 vCPUs (AMD EPYC)."]}}